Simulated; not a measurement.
{"formula": "RbAcSiTe4", "space_group": "P2_1/m", "property": "relaxed structure and formation energy", "method": {"name": "r²SCAN+rVV10", "program": "dft", "known_error": "On compounds with a large volume per atom in our tests, it missed measured formation enthalpies by 0.06 eV per atom and volumes by 1.7% on average."}, "notes": ["A learned potential took the relaxation's first steps, and DFT finished it. No distortion of lower symmetry was looked for, except any that an order of spins or orbitals brings, so the crystal may be unstable against one.", "The values with spin–orbit coupling rest on a further run, with no atom moved. All the others leave it out.", "The hull is built from a list of measured and predicted phases of these elements, in the same method. Most of those were relaxed by a learned potential and then loosely by DFT, which in a few left the potential's cell as it was.", "A label such as Te1 counts that element's sites, in the structure's order.", "The formation energy is relative to bcc Rb, fcc Ac, diamond Si and trigonal Te.", "Our list of phases has no other structure of this formula, so none was compared.", "Actinium has no stable isotope, so this crystal is radioactive.", "The gap in r²SCAN+rVV10 is typically 20 to 30% too narrow, by our tests.", "With spin–orbit coupling a gap in r²SCAN+rVV10 is usually too narrow, so it needn't be nearer the real one than the gap without."], "values": {"formation_energy_eV_per_atom": -1.087, "energy_above_hull_meV_per_atom": 0, "cohesive_energy_eV_per_atom": 3.87, "band_gap_eV": 1.34, "gap_is_direct": false, "least_direct_gap_eV": 1.52, "density_g_per_cm3": 5.35, "volume_Å3_per_atom": 37.75, "magnetic_order": "none", "formation_energy_with_spin_orbit_eV_per_atom": -1.078, "band_gap_with_spin_orbit_eV": 1.19, "least_direct_gap_with_spin_orbit_eV": 1.46, "dimensions_of_bonding": 3, "is_polar": false, "nearest_neighbours_Å": {"Si–Te": 2.49, "Ac–Te": 3.33, "Rb–Te": 3.7}, "neighbours": {"Rb": "8 Te at 3.70 to 3.95 Å [1 more Te at 4.69 Å]", "Ac": "8 Te (6 at 3.33 to 3.40 and 2 at 3.96 Å) and 2 Si at 3.91 and 3.93 Å [1 more Te at 4.42 Å]", "Si": "4 Te (1 at 2.49, 2 at 2.51 and 1 at 2.52 Å) [SiTe₄ tetrahedron, angles 103 to 115°]", "Te1": "1 Si at 2.52 Å, 3 Ac (1 at 3.36 and 2 at 3.96 Å) and 1 Rb at 3.70 Å", "Te2": "1 Si at 2.49 Å, 1 Ac at 3.33 Å and 3 Rb (1 at 3.73 and 2 at 3.95 Å)", "Te3": "1 Si at 2.51 Å, 2 Ac at 3.39 and 3.40 Å and 2 Rb at 3.75 and 3.76 Å"}, "lowest_mixture_of_other_formulas": [{"formula": "AcTe2", "space_group": "P4bm", "share_of_atoms": 0.429, "formation_energy_eV_per_atom": -1.687, "structure_is_by_analogy": true}, {"formula": "Rb2Si2Te5", "space_group": "C2/c", "share_of_atoms": 0.429, "formation_energy_eV_per_atom": -0.585, "structure_is_by_analogy": true}, {"formula": "Rb3SiTe3", "space_group": "C2/m", "share_of_atoms": 0.111, "formation_energy_eV_per_atom": -0.982, "structure_is_by_analogy": true}, {"formula": "Si", "share_of_atoms": 0.032}], "energy_above_that_mixture_meV_per_atom": -5}, "structure": {"cell": {"a": 7.409, "b": 7.589, "c": 9.904, "beta": 108.37}, "sites": [["Rb", "2e", 0.238, 0.25, 0.4351], ["Ac", "2e", 0.2659, 0.25, 0.9456], ["Si", "2e", 0.7071, 0.25, 0.8101], ["Te", "2e", 0.8943, 0.25, 0.0713], ["Te", "2e", 0.9002, 0.25, 0.6453], ["Te", "4f", 0.4859, 0.509, 0.7658]], "relaxed_in": "r²SCAN+rVV10", "before_relaxation": {"source": "a calculated one from the Alexandria database", "space_group": "P2_1/m", "cell": {"a": 7.506, "b": 7.651, "c": 10.254, "beta": 107.99}, "sites": [["Rb", "2e", 0.2469, 0.25, 0.4376], ["Ac", "2e", 0.2644, 0.25, 0.9469], ["Si", "2e", 0.7084, 0.25, 0.8171], ["Te", "2e", 0.8954, 0.25, 0.0697], ["Te", "2e", 0.9025, 0.25, 0.657], ["Te", "4f", 0.4876, 0.5086, 0.7752]]}}, "notes_on_the_results": {"notes": ["Through its 8 Te, Ac shares edges with 4 Ac and 4 Si, and corners with 2 Ac. Through its 4 Te, Si shares edges with 4 Ac. That count leaves out Rb.", "No moments survive from a start with parallel spins.", "The band gap is indirect, from Γ to the zone-boundary point k = (0.5, 0, 0). The least direct gap lies at the zone-boundary point k = (0.5, 0, 0). Here k is in the reciprocal axes of the conventional cell."]}, "run_times": {"relaxation_and_ground_state": ["The learned potential PET-MAD, first guess at the structure, which DFT may not use (14 atoms): 10 s on 4 vCPUs (AMD EPYC).", "r²SCAN+rVV10 single point (14 atoms, 3×3×3 k-mesh, spin-polarised): 31 s on 16 vCPUs (Intel Xeon).", "r²SCAN+rVV10 single point (14 atoms, 18 k-points): 38 s on 4 vCPUs (AMD EPYC).", "r²SCAN+rVV10 relaxation, 2 runs (14 atoms): 41 s (72 k-points, 4 steps) and 2.4 min (3×3×3 k-mesh, 11 steps) on 16 vCPUs.", "r²SCAN+rVV10 single point with band energies, 2 runs (14 atoms, 3×3×3 k-mesh): 9 s (bands at 10 k-points) and 14 s (bands at 56 k-points) on 16 vCPUs (AMD EPYC).", "r²SCAN+rVV10+SOC single point with band energies, 2 runs (14 atoms, 18 k-points): 70 s (bands at 11 k-points) and 33 min (with a search for the band edges over many further k-points) on 16 vCPUs.", "Together these used 10 vCPU-hours."]}}